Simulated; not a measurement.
{"formula": "Cs3BSe3O12", "space_group": "P2_1/c", "property": "band gap", "method": {"name": "HSE06, without phonons or spin–orbit coupling, but for the values that name the coupling", "program": "dft", "known_error": "In our tests on crystals other than halides to which it gave 4 to 6 eV, HSE06 missed 14 measured band gaps by 0.4 eV on average, nearly always too narrow, and 28 edges of absorption by as much, either way."}, "notes": ["Coordinates of k are in the reciprocal axes of the conventional cell."], "values": {"band_gap_eV": 5.53, "gap_type": "direct", "valence_top_at": "Γ", "conduction_bottom_at": "Γ", "least_direct_gap_eV": 5.53, "band_gap_with_spin_orbit_eV": 5.53}, "structure": {"cell": {"a": 11.483, "b": 8.046, "c": 15.842, "beta": 101.25}, "sites": [["Cs", "4e", 0.0369, 0.223, 0.4525], ["Cs", "4e", 0.3659, 0.0718, 0.1982], ["Cs", "4e", 0.3748, 0.7085, 0.9411], ["B", "4e", 0.1583, 0.0503, 0.7693], ["Se", "4e", 0.0088, 0.7051, 0.312], ["Se", "4e", 0.3149, 0.5722, 0.1675], ["Se", "4e", 0.3356, 0.1737, 0.9052], ["O", "4e", 0.0658, 0.075, 0.142], ["O", "4e", 0.078, 0.1959, 0.7722], ["O", "4e", 0.0887, 0.6059, 0.2466], ["O", "4e", 0.0876, 0.6643, 0.876], ["O", "4e", 0.2241, 0.0319, 0.8568], ["O", "4e", 0.2237, 0.0817, 0.7018], ["O", "4e", 0.2287, 0.6638, 0.0873], ["O", "4e", 0.2769, 0.142, 0.3919], ["O", "4e", 0.3584, 0.1073, 0.0037], ["O", "4e", 0.3604, 0.6937, 0.249], ["O", "4e", 0.4181, 0.0385, 0.6381], ["O", "4e", 0.4478, 0.151, 0.8582]], "relaxed_in": "r²SCAN", "starting_structure": "a calculated one from the Materials Project"}, "ground_state": {"method": "r²SCAN", "program": "dft", "energy_above_hull_meV_per_atom": 0, "band_gap_eV": 4.23, "magnetic_order": "none"}, "notes_on_the_results": {"notes": ["The valence bands are as high at the zone-boundary point k = (0.5, 0, 0), to within 0.01 eV.", "Spin–orbit coupling doesn't change the gap in r²SCAN on this structure, and so is taken not to change HSE06's."]}, "run_times": {"this_property": ["HSE06 single point with band energies (76 atoms, 4 k-points, bands at 6 k-points): 83 s on 32 vCPUs (AMD EPYC).", "r²SCAN+SOC single point with band energies (76 atoms, 8 k-points, with a search for the band edges over many further k-points): 81 s on 16 vCPUs (AMD EPYC).", "Together these used 66 vCPU-minutes.", "Of these, the runs added for a study of the band edges with spin–orbit coupling (methods run: r²SCAN+SOC) used 22 vCPU-minutes.", "A calculation may also rest on runs that weren't added for it."]}}